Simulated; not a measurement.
{"material": "amorphous GaYO₃ on 3C-SiC", "family": "amorphous insulators on silicon, germanium and other cubic channels", "design": {"channel": "3C-SiC", "host": "Ga", "guest": "Y", "share": 0.5, "nitrogen": 0}, "what": "one periodic stack of amorphous GaYO₃ and 3C-SiC(001), with two interfaces", "formula": "Ga17Y17C60O71Si70", "method": "A stack is periodic, with two abrupt interfaces on 3C-SiC(001), and has no native oxide, interlayer, hydrogen or fixed charge. Both of the channel's faces end in Si. The insulator has just enough extra anions to take the electrons of the faces' cut bonds. The insulator was melted and quenched between the faces by the learned potential PET-MAD, with every mass set to 25 u, under restraints that keep the channel whole, its back bonds free of anions, the anions apart and the film unpolarised. Then r²SCAN relaxed it for up to about eight steps at one k-point, with the channel's inner planes held, and lined up the two sides by the potentials at their atoms. The insulator's edges are medians over 6 cells of the glass alone, which PET-MAD quenched and r²SCAN relaxed. They are from PBE0 with 1/ε∞ of exact exchange, in one snapshot of PET-MAD's zero-point and 300 K vibrations. The channel's edges are HSE06's at r²SCAN's lattice, with the valence edge raised as spin–orbit coupling raises r²SCAN's. The code is our DFT code, but for the channel's lattice and spin–orbit shift and the glass's ε∞, which are VASP's.", "check_against_measurements": {"summary": "This method failed its check, against internal photoemission from one group on 12 channels and photoemission from seven groups on silicon. Between channels, a change in the insulator's conduction edge over the channel's valence edge was 0.68 eV off (root mean square), where 0.5 was allowed and predicting no change gives 0.70. A change of insulator was 0.69 eV off for electrons, against 0.64, and 0.87 for holes, against 0.92. Without silica, both were about twice as far off as predicting no change. Against internal photoemission, the conduction edges of insulators other than silica lay 0.5 eV too low on silicon, on average, and 0.5 eV too high on germanium. Barriers for holes were 0.7 eV too high on average, and Al₂O₃'s and HfO₂'s on silicon 0.9 to 2.3 eV too high. Nine of the alloy channels weren't compared, SiGe among them. The channel's gap, which the barrier for electrons subtracts, is unchecked, as are the density, the permittivity and the bonds.", "properties": {}}, "caveats": ["The potential feels no long-range field, and it sets where the ions near the interface end up, and so the interface's dipole. Melting eight pairs again in r²SCAN moved their mean barriers by up to 0.7 eV, and the standard errors leave that out.", "A stack has a gap if r²SCAN gives it over 0.3 eV at its one k-point. The others are averaged in, and the mean is unsound if they are the majority.", "By our own rule, a cell is partly crystallised if its cations' strongest Bragg peak is over half a perfect crystal's. Glassy ones have 0.15 to 0.4 of it, and some lie between.", "The hybrid's gaps of these glasses can miss those of real films by about 2 eV either way. Silica's is 9.9 eV against a measured 8.9 (Afanas'ev and Stesmans, 2000)."], "this_stack": {"electron_barrier_ev": 1.56, "hole_barrier_ev": 1.643, "r2scan_gap_at_one_k_point_ev": 2.593}, "mean_of_all_stacks": {"electron_barrier_ev": 1.646, "hole_barrier_ev": 1.557, "percent_with_a_gap": 100.0}, "partly_crystallised": false, "strongest_bragg_peak_of_the_cations": 0.28, "mean_atom_of_the_channel_faces": {"bonds_to_insulator_anions": 2.15, "bonds_to_insulator_cations": 0.0, "bonds_along_the_face": 0.0, "share_with_under_four_bonds": 0.0}, "largest_force_left_ev_angstrom": 0.457, "quench_ps": 13.8, "structure_from_learned_potential": {"lattice_angstrom": [[8.708, 4.354, 0.0], [-4.354, 8.708, 0.0], [0.0, 0.0, 29.956]], "sites_fractional": [["Si", 0.0154, 0.0031, 0.4315], ["Si", 0.289, 0.0964, 0.432], ["Si", 0.1986, 0.4003, 0.4266], ["Si", 0.4751, 0.4945, 0.4426], ["Si", 0.3828, 0.7903, 0.4384], ["Si", 0.7278, 0.9266, 0.4443], ["Si", 0.5693, 0.1966, 0.4415], ["Si", 0.9248, 0.3037, 0.4398], ["Si", 0.825, 0.6196, 0.4393], ["Si", 0.1051, 0.7017, 0.4301], ["C", 0.2483, 0.2463, 0.3956], ["C", 0.3504, 0.9454, 0.4003], ["C", 0.4483, 0.6454, 0.4026], ["C", 0.5433, 0.3513, 0.404], ["C", 0.6488, 0.0565, 0.4048], ["C", 0.753, 0.7618, 0.4042], ["C", 0.849, 0.4518, 0.4049], ["C", 0.9517, 0.1554, 0.4], ["C", 0.055, 0.8526, 0.3963], ["C", 0.151, 0.5519, 0.3949], ["Si", 0.0979, 0.2, 0.3612], ["Si", 0.2037, 0.9, 0.3616], ["Si", 0.304, 0.6003, 0.362], ["Si", 0.4015, 0.3003, 0.3626], ["Si", 0.5024, 0.9983, 0.365], ["Si", 0.6017, 0.7015, 0.3666], ["Si", 0.6976, 0.4005, 0.3666], ["Si", 0.7977, 0.1039, 0.3648], ["Si", 0.8992, 0.8032, 0.3633], ["Si", 0.9966, 0.4997, 0.3627], ["C", 0.15, 0.05, 0.327], ["C", 0.45, 0.15, 0.327], ["C", 0.35, 0.45, 0.327], ["C", 0.65, 0.55, 0.327], ["C", 0.55, 0.85, 0.327], ["C", 0.85, 0.95, 0.327], ["C", 0.75, 0.25, 0.327], ["C", 0.05, 0.35, 0.327], ["C", 0.95, 0.65, 0.327], ["C", 0.25, 0.75, 0.327], ["Si", 0.0, 0.0, 0.2907], ["Si", 0.3, 0.1, 0.2907], ["Si", 0.2, 0.4, 0.2907], ["Si", 0.5, 0.5, 0.2907], ["Si", 0.4, 0.8, 0.2907], ["Si", 0.7, 0.9, 0.2907], ["Si", 0.6, 0.2, 0.2907], ["Si", 0.9, 0.3, 0.2907], ["Si", 0.8, 0.6, 0.2907], ["Si", 0.1, 0.7, 0.2907], ["C", 0.25, 0.25, 0.2544], ["C", 0.35, 0.95, 0.2544], ["C", 0.45, 0.65, 0.2544], ["C", 0.55, 0.35, 0.2544], ["C", 0.65, 0.05, 0.2544], ["C", 0.75, 0.75, 0.2544], ["C", 0.85, 0.45, 0.2544], ["C", 0.95, 0.15, 0.2544], ["C", 0.05, 0.85, 0.2544], ["C", 0.15, 0.55, 0.2544], ["Si", 0.1, 0.2, 0.218], ["Si", 0.2, 0.9, 0.218], ["Si", 0.3, 0.6, 0.218], ["Si", 0.4, 0.3, 0.218], ["Si", 0.5, 1.0, 0.218], ["Si", 0.6, 0.7, 0.218], ["Si", 0.7, 0.4, 0.218], ["Si", 0.8, 0.1, 0.218], ["Si", 0.9, 0.8, 0.218], ["Si", 1.0, 0.5, 0.218], ["C", 0.15, 0.05, 0.1817], ["C", 0.45, 0.15, 0.1817], ["C", 0.35, 0.45, 0.1817], ["C", 0.65, 0.55, 0.1817], ["C", 0.55, 0.85, 0.1817], ["C", 0.85, 0.95, 0.1817], ["C", 0.75, 0.25, 0.1817], ["C", 0.05, 0.35, 0.1817], ["C", 0.95, 0.65, 0.1817], ["C", 0.25, 0.75, 0.1817], ["Si", 0.0, 0.0, 0.1453], ["Si", 0.3, 0.1, 0.1453], ["Si", 0.2, 0.4, 0.1453], ["Si", 0.5, 0.5, 0.1453], ["Si", 0.4, 0.8, 0.1453], ["Si", 0.7, 0.9, 0.1453], ["Si", 0.6, 0.2, 0.1453], ["Si", 0.9, 0.3, 0.1453], ["Si", 0.8, 0.6, 0.1453], ["Si", 0.1, 0.7, 0.1453], ["C", 0.25, 0.25, 0.109], ["C", 0.35, 0.95, 0.109], ["C", 0.45, 0.65, 0.109], ["C", 0.55, 0.35, 0.109], ["C", 0.65, 0.05, 0.109], ["C", 0.75, 0.75, 0.109], ["C", 0.85, 0.45, 0.109], ["C", 0.95, 0.15, 0.109], ["C", 0.05, 0.85, 0.109], ["C", 0.15, 0.55, 0.109], ["Si", 0.0992, 0.1999, 0.0693], ["Si", 0.2015, 0.9013, 0.0739], ["Si", 0.2984, 0.5988, 0.075], ["Si", 0.3965, 0.2963, 0.0704], ["Si", 0.4989, 0.003, 0.0716], ["Si", 0.5998, 0.701, 0.0761], ["Si", 0.6991, 0.3976, 0.0721], ["Si", 0.7992, 0.1039, 0.0707], ["Si", 0.8997, 0.8022, 0.0756], ["Si", 0.9978, 0.4983, 0.0727], ["C", 0.1541, 0.0447, 0.0343], ["C", 0.4447, 0.1477, 0.0293], ["C", 0.3423, 0.4522, 0.0371], ["C", 0.6484, 0.5546, 0.0401], ["C", 0.5521, 0.8457, 0.0399], ["C", 0.8518, 0.9477, 0.0384], ["C", 0.7429, 0.2524, 0.029], ["C", 0.0408, 0.3533, 0.0301], ["C", 0.948, 0.654, 0.04], ["C", 0.2506, 0.748, 0.04], ["Si", 0.0047, 0.9802, 0.0023], ["Si", 0.3018, 0.0645, 0.9917], ["Si", 0.1906, 0.4271, 0.9979], ["Si", 0.4963, 0.5098, 0.0069], ["Si", 0.4052, 0.7847, 0.0063], ["Si", 0.7023, 0.8913, 0.0056], ["Si", 0.586, 0.2066, 0.989], ["Si", 0.8784, 0.3249, 0.9903], ["Si", 0.794, 0.6183, 0.007], ["Si", 0.0981, 0.7056, 0.0061], ["O", 0.9008, 0.7226, 0.6784], ["Ga", 0.9123, 0.1297, 0.9095], ["Ga", 0.3246, 0.6545, 0.7521], ["O", 0.0381, 0.9599, 0.734], ["Y", 0.543, 0.8822, 0.6606], ["O", 0.6704, 0.9564, 0.4945], ["O", 0.2355, 0.973, 0.8046], ["O", 0.1102, 0.6932, 0.766], ["O", 0.0014, 0.8278, 0.8409], ["Y", 0.1292, 0.607, 0.838], ["O", 0.8216, 0.8669, 0.5712], ["O", 0.833, 0.495, 0.9724], ["O", 0.7404, 0.6159, 0.4846], ["O", 0.3331, 0.678, 0.8171], ["Y", 0.2672, 0.0743, 0.871], ["Y", 0.7386, 0.0851, 0.5539], ["O", 0.6594, 0.5787, 0.5776], ["Y", 0.2896, 0.3835, 0.6555], ["O", 0.5012, 0.8055, 0.5912], ["O", 0.1509, 0.0537, 0.4604], ["O", 0.984, 0.4958, 0.8881], ["Ga", 0.4949, 0.6235, 0.6071], ["O", 0.6551, 0.4381, 0.8741], ["Ga", 0.4826, 0.2318, 0.789], ["O", 0.3661, 0.8333, 0.7331], ["O", 0.1745, 0.3844, 0.5459], ["O", 0.7486, 0.7527, 0.9777], ["O", 0.8189, 0.5293, 0.7648], ["O", 0.1436, 0.0069, 0.5725], ["Ga", 0.0026, 0.3174, 0.5391], ["O", 0.6892, 0.8351, 0.8068], ["Y", 0.4491, 0.8638, 0.8052], ["O", 0.5477, 0.6452, 0.6654], ["O", 0.5074, 0.3293, 0.6705], ["O", 0.5143, 0.606, 0.7584], ["O", 0.9654, 0.0912, 0.9663], ["Ga", 0.7102, 0.9951, 0.7679], ["O", 0.8803, 0.268, 0.4919], ["O", 0.9278, 0.4867, 0.5568], ["O", 0.9604, 0.0047, 0.644], ["O", 0.062, 0.7131, 0.5941], ["Ga", 0.8178, 0.8438, 0.8538], ["Ga", 0.9055, 0.9051, 0.6916], ["O", 0.322, 0.4372, 0.4602], ["Ga", 0.8053, 0.5097, 0.9041], ["O", 0.977, 0.6555, 0.46], ["Ga", 0.5385, 0.2187, 0.6224], ["Y", 0.8568, 0.6098, 0.6147], ["O", 0.2424, 0.5008, 0.7216], ["O", 0.2257, 0.3475, 0.9531], ["O", 0.3188, 0.2344, 0.7542], ["O", 0.1406, 0.5755, 0.9761], ["Y", 0.9559, 0.2506, 0.652], ["O", 0.7265, 0.9393, 0.7101], ["Ga", 0.244, 0.0771, 0.6163], ["Ga", 0.5986, 0.02, 0.9103], ["O", 0.7601, 0.6799, 0.8774], ["Y", 0.6305, 0.4791, 0.7079], ["O", 0.3576, 0.2203, 0.5976], ["Ga", 0.0021, 0.8987, 0.5907], ["Ga", 0.0797, 0.8729, 0.7865], ["O", 0.1727, 0.1912, 0.6643], ["Y", 0.2559, 0.0328, 0.7216], ["Y", 0.657, 0.5794, 0.8116], ["O", 0.4801, 0.8014, 0.4794], ["O", 0.2342, 0.7446, 0.4605], ["O", 0.8368, 0.0972, 0.7952], ["O", 0.541, 0.3821, 0.9756], ["O", 0.4117, 0.2287, 0.847], ["O", 0.0785, 0.4614, 0.6378], ["O", 0.5995, 0.2926, 0.5692], ["O", 0.2633, 0.4675, 0.8771], ["Y", 0.8731, 0.3086, 0.7878], ["O", 0.8518, 0.2913, 0.9365], ["O", 0.8189, 0.4421, 0.6681], ["Y", 0.4539, 0.3755, 0.9004], ["O", 0.6345, 0.2403, 0.4878], ["O", 0.0606, 0.1948, 0.8779], ["O", 0.4133, 0.1515, 0.4641], ["O", 0.3426, 0.5184, 0.5941], ["O", 0.6357, 0.0617, 0.6211], ["Y", 0.7226, 0.4259, 0.5255], ["O", 0.9077, 0.2118, 0.5794], ["O", 0.0811, 0.41, 0.8054], ["O", 0.5283, 0.0556, 0.7716], ["O", 0.4516, 0.6463, 0.9775], ["O", 0.5543, 0.1894, 0.9335], ["O", 0.6289, 0.3449, 0.7778], ["O", 0.6551, 0.0148, 0.973], ["O", 0.2651, 0.1078, 0.9419], ["O", 0.365, 0.9129, 0.976], ["O", 0.8882, 0.9557, 0.4616], ["Ga", 0.1766, 0.352, 0.7574], ["O", 0.073, 0.3603, 0.4583], ["Y", 0.9906, 0.5579, 0.7156], ["Y", 0.6263, 0.7647, 0.5312], ["Y", 0.3926, 0.3339, 0.5328], ["O", 0.7816, 0.0037, 0.8891], ["O", 0.0074, 0.314, 0.7274], ["O", 0.3537, 0.992, 0.6578], ["Ga", 0.1353, 0.5433, 0.582], ["Ga", 0.1193, 0.3679, 0.8999], ["O", 0.5222, 0.4975, 0.4953], ["O", 0.4669, 0.947, 0.876], ["O", 0.0509, 0.8376, 0.9766]]}, "structure_after_r2scan": {"lattice_angstrom": [[8.708, 4.354, 0.0], [-4.354, 8.708, 0.0], [0.0, 0.0, 29.956]], "sites_fractional": [["Si", 0.0221, 0.0042, 0.432], ["Si", 0.3019, 0.1004, 0.4329], ["Si", 0.191, 0.3999, 0.4282], ["Si", 0.4747, 0.4836, 0.4407], ["Si", 0.387, 0.7868, 0.4398], ["Si", 0.7323, 0.9262, 0.4439], ["Si", 0.5888, 0.2008, 0.4331], ["Si", 0.9033, 0.2882, 0.4447], ["Si", 0.8239, 0.6174, 0.4383], ["Si", 0.1057, 0.7012, 0.4304], ["C", 0.2498, 0.247, 0.3968], ["C", 0.3559, 0.9456, 0.4015], ["C", 0.45, 0.6429, 0.403], ["C", 0.5407, 0.3512, 0.3997], ["C", 0.6518, 0.0499, 0.4019], ["C", 0.7545, 0.7625, 0.4041], ["C", 0.847, 0.4512, 0.4047], ["C", 0.9519, 0.1524, 0.4006], ["C", 0.0573, 0.8529, 0.3967], ["C", 0.1505, 0.5517, 0.3952], ["Si", 0.0977, 0.2004, 0.3625], ["Si", 0.2059, 0.9006, 0.3624], ["Si", 0.3035, 0.5995, 0.3625], ["Si", 0.3985, 0.3002, 0.3618], ["Si", 0.5037, 0.9965, 0.3645], ["Si", 0.6022, 0.7012, 0.3669], ["Si", 0.6988, 0.4023, 0.3659], ["Si", 0.8013, 0.1017, 0.3642], ["Si", 0.901, 0.8037, 0.3636], ["Si", 0.9952, 0.4986, 0.3637], ["C", 0.15, 0.05, 0.327], ["C", 0.45, 0.15, 0.327], ["C", 0.35, 0.45, 0.327], ["C", 0.65, 0.55, 0.327], ["C", 0.55, 0.85, 0.327], ["C", 0.85, 0.95, 0.327], ["C", 0.75, 0.25, 0.327], ["C", 0.05, 0.35, 0.327], ["C", 0.95, 0.65, 0.327], ["C", 0.25, 0.75, 0.327], ["Si", 0.0, 0.0, 0.2907], ["Si", 0.3, 0.1, 0.2907], ["Si", 0.2, 0.4, 0.2907], ["Si", 0.5, 0.5, 0.2907], ["Si", 0.4, 0.8, 0.2907], ["Si", 0.7, 0.9, 0.2907], ["Si", 0.6, 0.2, 0.2907], ["Si", 0.9, 0.3, 0.2907], ["Si", 0.8, 0.6, 0.2907], ["Si", 0.1, 0.7, 0.2907], ["C", 0.25, 0.25, 0.2544], ["C", 0.35, 0.95, 0.2544], ["C", 0.45, 0.65, 0.2544], ["C", 0.55, 0.35, 0.2544], ["C", 0.65, 0.05, 0.2544], ["C", 0.75, 0.75, 0.2544], ["C", 0.85, 0.45, 0.2544], ["C", 0.95, 0.15, 0.2544], ["C", 0.05, 0.85, 0.2544], ["C", 0.15, 0.55, 0.2544], ["Si", 0.1, 0.2, 0.218], ["Si", 0.2, 0.9, 0.218], ["Si", 0.3, 0.6, 0.218], ["Si", 0.4, 0.3, 0.218], ["Si", 0.5, 1.0, 0.218], ["Si", 0.6, 0.7, 0.218], ["Si", 0.7, 0.4, 0.218], ["Si", 0.8, 0.1, 0.218], ["Si", 0.9, 0.8, 0.218], ["Si", 1.0, 0.5, 0.218], ["C", 0.15, 0.05, 0.1817], ["C", 0.45, 0.15, 0.1817], ["C", 0.35, 0.45, 0.1817], ["C", 0.65, 0.55, 0.1817], ["C", 0.55, 0.85, 0.1817], ["C", 0.85, 0.95, 0.1817], ["C", 0.75, 0.25, 0.1817], ["C", 0.05, 0.35, 0.1817], ["C", 0.95, 0.65, 0.1817], ["C", 0.25, 0.75, 0.1817], ["Si", 0.0, 0.0, 0.1453], ["Si", 0.3, 0.1, 0.1453], ["Si", 0.2, 0.4, 0.1453], ["Si", 0.5, 0.5, 0.1453], ["Si", 0.4, 0.8, 0.1453], ["Si", 0.7, 0.9, 0.1453], ["Si", 0.6, 0.2, 0.1453], ["Si", 0.9, 0.3, 0.1453], ["Si", 0.8, 0.6, 0.1453], ["Si", 0.1, 0.7, 0.1453], ["C", 0.25, 0.25, 0.109], ["C", 0.35, 0.95, 0.109], ["C", 0.45, 0.65, 0.109], ["C", 0.55, 0.35, 0.109], ["C", 0.65, 0.05, 0.109], ["C", 0.75, 0.75, 0.109], ["C", 0.85, 0.45, 0.109], ["C", 0.95, 0.15, 0.109], ["C", 0.05, 0.85, 0.109], ["C", 0.15, 0.55, 0.109], ["Si", 0.1002, 0.202, 0.0706], ["Si", 0.2025, 0.9021, 0.0734], ["Si", 0.2976, 0.598, 0.0737], ["Si", 0.3975, 0.2968, 0.0699], ["Si", 0.5006, 0.0019, 0.0714], ["Si", 0.6003, 0.698, 0.0752], ["Si", 0.7011, 0.3958, 0.0708], ["Si", 0.7993, 0.1029, 0.0706], ["Si", 0.9004, 0.7995, 0.0754], ["Si", 0.9972, 0.4987, 0.0733], ["C", 0.1579, 0.0491, 0.0341], ["C", 0.4515, 0.1483, 0.0296], ["C", 0.3398, 0.4496, 0.0346], ["C", 0.6486, 0.5511, 0.0383], ["C", 0.551, 0.8439, 0.0394], ["C", 0.8525, 0.9453, 0.0391], ["C", 0.7494, 0.2496, 0.0279], ["C", 0.0392, 0.3532, 0.035], ["C", 0.949, 0.6528, 0.0393], ["C", 0.2502, 0.7493, 0.0392], ["Si", 0.0052, 0.9847, 0.0047], ["Si", 0.3116, 0.0741, 0.9918], ["Si", 0.1756, 0.4243, 0.9982], ["Si", 0.4944, 0.5095, 0.0044], ["Si", 0.4034, 0.7879, 0.0047], ["Si", 0.705, 0.8832, 0.0062], ["Si", 0.5947, 0.2083, 0.9889], ["Si", 0.9013, 0.2997, 0.9887], ["Si", 0.7983, 0.6089, 0.0047], ["Si", 0.0979, 0.708, 0.0049], ["O", 0.9506, 0.6924, 0.6827], ["Ga", 0.9268, 0.1205, 0.9104], ["Ga", 0.3789, 0.6196, 0.7574], ["O", 0.0937, 0.9288, 0.7375], ["Y", 0.6244, 0.8782, 0.658], ["O", 0.677, 0.9547, 0.4949], ["O", 0.2779, 0.9483, 0.8099], ["O", 0.1584, 0.6609, 0.7717], ["O", 0.0407, 0.7976, 0.8441], ["Y", 0.1751, 0.5796, 0.8415], ["O", 0.8678, 0.8514, 0.5703], ["O", 0.8475, 0.4871, 0.9708], ["O", 0.7372, 0.6128, 0.4835], ["O", 0.3905, 0.6369, 0.8224], ["Y", 0.3025, 0.0678, 0.872], ["Y", 0.8112, 0.0637, 0.5511], ["O", 0.6759, 0.5635, 0.5734], ["Y", 0.345, 0.3364, 0.6635], ["O", 0.534, 0.7912, 0.5958], ["O", 0.1611, 0.0556, 0.4604], ["O", 0.9933, 0.451, 0.8729], ["Ga", 0.5386, 0.6095, 0.6136], ["O", 0.6858, 0.4219, 0.8696], ["Ga", 0.5355, 0.2071, 0.7878], ["O", 0.4052, 0.8005, 0.741], ["O", 0.2048, 0.3886, 0.5496], ["O", 0.751, 0.7471, 0.9776], ["O", 0.8772, 0.4985, 0.7674], ["O", 0.2065, 0.9488, 0.5797], ["Ga", 0.0332, 0.3122, 0.5457], ["O", 0.7325, 0.812, 0.8104], ["Y", 0.4889, 0.8385, 0.8114], ["O", 0.6555, 0.6334, 0.6619], ["O", 0.5724, 0.3202, 0.6618], ["O", 0.568, 0.5738, 0.7574], ["O", 0.9585, 0.1112, 0.9729], ["Ga", 0.7566, 0.9732, 0.7727], ["O", 0.9127, 0.2425, 0.5017], ["O", 0.9287, 0.4572, 0.5634], ["O", 0.0, 0.9705, 0.6475], ["O", 0.0863, 0.6758, 0.5997], ["Ga", 0.8585, 0.8196, 0.8589], ["Ga", 0.9599, 0.8729, 0.6972], ["O", 0.3192, 0.4377, 0.4603], ["Ga", 0.8328, 0.4808, 0.9049], ["O", 0.9747, 0.657, 0.4595], ["Ga", 0.5884, 0.2039, 0.6139], ["Y", 0.8716, 0.5861, 0.6189], ["O", 0.2952, 0.4739, 0.7252], ["O", 0.1319, 0.3242, 0.9582], ["O", 0.3818, 0.2133, 0.7474], ["O", 0.1435, 0.5771, 0.9752], ["Y", 0.0082, 0.2141, 0.6565], ["O", 0.7829, 0.9233, 0.7144], ["Ga", 0.3039, 0.0386, 0.6203], ["Ga", 0.6262, 0.0111, 0.9125], ["O", 0.7964, 0.6584, 0.8817], ["Y", 0.691, 0.4477, 0.7095], ["O", 0.3987, 0.1941, 0.5978], ["Ga", 0.047, 0.8654, 0.5958], ["Ga", 0.1265, 0.8428, 0.7906], ["O", 0.2233, 0.1448, 0.6676], ["Y", 0.3146, 0.999, 0.7251], ["Y", 0.7126, 0.5615, 0.8112], ["O", 0.4834, 0.7905, 0.4817], ["O", 0.2357, 0.7451, 0.4602], ["O", 0.8807, 0.0774, 0.8006], ["O", 0.5397, 0.3799, 0.9733], ["O", 0.4446, 0.2166, 0.8428], ["O", 0.1394, 0.4183, 0.6451], ["O", 0.6302, 0.2529, 0.555], ["O", 0.2848, 0.4442, 0.8908], ["Y", 0.9345, 0.2877, 0.7965], ["O", 0.86, 0.2867, 0.9326], ["O", 0.8767, 0.4118, 0.6705], ["Y", 0.4907, 0.3635, 0.896], ["O", 0.7208, 0.2544, 0.461], ["O", 0.08, 0.1623, 0.8779], ["O", 0.4399, 0.1596, 0.4633], ["O", 0.3847, 0.5032, 0.6071], ["O", 0.698, 0.0548, 0.6171], ["Y", 0.7455, 0.4187, 0.5227], ["O", 0.9815, 0.1768, 0.5846], ["O", 0.1576, 0.37, 0.8122], ["O", 0.5712, 0.025, 0.7747], ["O", 0.4511, 0.6494, 0.9764], ["O", 0.5891, 0.1881, 0.9323], ["O", 0.6847, 0.3126, 0.7757], ["O", 0.6595, 0.0058, 0.9738], ["O", 0.306, 0.1408, 0.9425], ["O", 0.3584, 0.9171, 0.9745], ["O", 0.8932, 0.9586, 0.4623], ["Ga", 0.2349, 0.3215, 0.7606], ["O", 0.0596, 0.3605, 0.4569], ["Y", 0.0462, 0.5256, 0.7164], ["Y", 0.6371, 0.7613, 0.5317], ["Y", 0.408, 0.3123, 0.5313], ["O", 0.8099, 0.9813, 0.8931], ["O", 0.064, 0.2843, 0.7333], ["O", 0.4287, 0.9748, 0.6629], ["Ga", 0.1924, 0.5243, 0.5956], ["Ga", 0.1303, 0.3407, 0.8978], ["O", 0.5368, 0.4551, 0.4908], ["O", 0.4937, 0.9377, 0.8791], ["O", 0.0503, 0.8456, 0.9763]]}, "definitions": "The barrier for holes is the channel's valence edge less the insulator's, and that for electrons is the insulator's conduction edge less the channel's. By our own rule, the glass's valence edge passes over one filled level for every 20 anions, which in oxides usually puts it 0.2 to 0.7 eV under the highest, and with nitrogen can put it further. Its conduction edge passes over up to as many empty levels that are spread over fewer than ten atoms.", "run_times": ["r²SCAN and HSE06 on the channel's crystal in our DFT code (8 atoms): 9 s on 16 vCPUs (AMD EPYC).", "melt, quench and vibrations of the glass with PET-MAD, 6 runs (110 atoms): 2,255 to 2,352 s each on 4 vCPUs (AMD EPYC).", "r²SCAN relaxation of the glass in our DFT code, 6 runs (110 atoms): 158 to 882 s each on 16 vCPUs (AMD EPYC, Intel Xeon).", "levels of the glass in our DFT code, once with HSE06 and twice with dielectric-dependent PBE0, 6 runs (110 atoms): 280 to 1,529 s each on 16 vCPUs (AMD EPYC, Intel Xeon).", "melt and quench of the insulator on the channel with PET-MAD, 10 runs (235 atoms): 532 to 2,068 s each on 16 vCPUs (AMD EPYC, Intel Xeon).", "r²SCAN relaxation of the stack in our DFT code, 10 runs (235 atoms): 98 to 202 s each on 16 vCPUs (AMD EPYC, Intel Xeon)."]}